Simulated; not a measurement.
{"formula": "Y2Ni3RhP4", "space_group": "P-4m2", "property": "relaxed structure and formation energy", "method": {"name": "r²SCAN", "program": "dft", "known_error": "On magnetic metals in our tests, it missed measured formation enthalpies by 0.08 eV per atom and volumes by 2% on average. Its competing phases and elements may have used any of our builds. Put on one zero, their energies agreed within 0.13 meV per atom in nine of ten, but about one magnetic run in fifty ended in another state."}, "notes": ["A learned potential took the relaxation's first steps, and DFT finished it. No distortion of lower symmetry was looked for, except any that an order of spins or orbitals brings, so the crystal may be unstable against one.", "The hull is built from a list of measured and predicted phases of these elements, in the same method. Most of those were relaxed by a learned potential and then loosely by DFT, which in a few left the potential's cell as it was.", "In our tests the cohesive energies of 22 transition metals missed by 0.4 eV per atom on average, and a compound carries its elements' errors in proportion.", "The states at the Fermi level are averaged over about 0.1 eV.", "A label such as Ni1 counts that element's sites, in the structure's order.", "Our list of phases has no other structure of this formula, so none was compared."], "caution": "Some of these results are doubtful; see the notes after them.", "structure": {"cell": {"a": 4.002, "c": 9.126}, "sites": [["Y", "2g", 0, 0.5, 0.2592], ["Ni", "1a", 0, 0, 0], ["Ni", "2g", 0, 0.5, 0.6144], ["Rh", "1b", 0.5, 0.5, 0], ["P", "1c", 0.5, 0.5, 0.5], ["P", "1d", 0, 0, 0.5], ["P", "2g", 0, 0.5, 0.8614]], "relaxed_in": "r²SCAN", "before_relaxation": {"source": "a calculated one from the Alexandria database", "space_group": "P-4m2", "cell": {"a": 4.021, "c": 9.207}, "sites": [["Y", "2g", 0, 0.5, 0.2589], ["Ni", "1a", 0, 0, 0], ["Ni", "2g", 0, 0.5, 0.6155], ["Rh", "1b", 0.5, 0.5, 0], ["P", "1c", 0.5, 0.5, 0.5], ["P", "1d", 0, 0, 0.5], ["P", "2g", 0, 0.5, 0.8615]]}}, "values": {"formation_energy_eV_per_atom": -1.077, "energy_above_hull_meV_per_atom": 56, "cohesive_energy_eV_per_atom": 5.2, "band_gap_eV": 0.0, "states_at_fermi_level_per_eV_per_atom": 0.37, "unenhanced_sommerfeld_coefficient_mJ_per_K2_per_mol_of_atoms": 0.87, "density_g_per_cm3": 6.6, "volume_Å3_per_atom": 14.62, "magnetic_order": "ferromagnetic", "kind_of_order_is_decided_in_this_method": false, "net_moment_μB_per_formula_unit": 0.42, "dimensions_of_bonding": 3, "is_polar": false, "nearest_neighbours_Å": {"Ni–P": 2.25, "Rh–P": 2.37, "Y–P": 2.97}, "neighbours": {"Y": "8 P (4 at 2.97 and 4 at 3.04 Å), 7 Ni (4 at 3.06, 2 at 3.10 and 1 at 3.24 Å) and 2 Rh at 3.10 Å [1 more P at 3.63 Å]", "Ni1": "4 P at 2.37 Å, 4 Rh at 2.83 Å and 4 Y at 3.10 Å [NiP₄ tetrahedron, angles 107 to 115°]", "Ni2": "5 P (1 at 2.25 and 4 at 2.26 Å) and 5 Y (4 at 3.06 and 1 at 3.24 Å) [distorted NiP₅ square pyramid]", "Rh": "4 P at 2.37 Å, 4 Ni at 2.83 Å and 4 Y at 3.10 Å [RhP₄ tetrahedron, angles 107 to 115°]", "P1 and P2": "4 Ni at 2.26 Å and 4 Y at 2.97 Å", "P3": "3 Ni (1 at 2.25 and 2 at 2.37 Å), 2 Rh at 2.37 Å and 4 Y at 3.04 Å"}, "shortest_distances_of_other_pairs_Å": {"Ni–Ni": 3.52}, "lowest_mixture_of_other_formulas": [{"formula": "Y6Ni20P13", "space_group": "P-6", "share_of_atoms": 0.585, "formation_energy_eV_per_atom": -0.968, "structure_is_from": "the Materials Project"}, {"formula": "YP", "space_group": "Fm-3m", "share_of_atoms": 0.22, "formation_energy_eV_per_atom": -1.872, "structure_is_from": "the Materials Project"}, {"formula": "Rh2P", "space_group": "Fm-3m", "share_of_atoms": 0.105, "formation_energy_eV_per_atom": -0.844, "structure_is_from": "the Materials Project"}, {"formula": "RhP2", "space_group": "P2_1/c", "share_of_atoms": 0.09, "formation_energy_eV_per_atom": -0.741, "structure_is_from": "the Materials Project"}], "energy_above_that_mixture_meV_per_atom": 56}, "notes_on_the_results": {"notes": ["Through its 8 P, Y shares faces with 4 Y and 5 Ni, edges with 4 Y, 2 Ni and 2 Rh, and corners with 4 Y, 8 Ni and 4 Rh. Through its 4 P, Ni1 shares edges with 4 Y and 4 Rh, and corners with 8 Y and 8 Ni (Ni–P–Ni 115 to 122°). Through its 5 P, Ni2 shares faces with 5 Y, edges with 4 Ni, and corners with 4 Y, 6 Ni (Ni–P–Ni 122 to 125°) and 2 Rh. Through its 4 P, Rh shares edges with 4 Y and 4 Ni, and corners with 8 Y, 4 Ni and 4 Rh (Rh–P–Rh 115°).", "The formation energy is relative to hcp Y (ferromagnetic in r²SCAN, unlike the real metal; the moments lower that metal by about 40 meV per Y atom), ferromagnetic fcc Ni, fcc Rh and black P (measured enthalpies usually start from red P or else from white P, which lies higher).", "The magnetic order is undecided, since the lowest states are too close to rank with confidence. DFT often gives a metal weak moments that the real one lacks, so this one's may not be real."]}, "run_times": {"relaxation_and_ground_state": ["The learned potential PET-OMat, first guess at the structure, which DFT may not use (10 atoms): 7 s on 4 vCPUs (Intel Xeon).", "r²SCAN single point, 6 runs (10 atoms): from 13 s (64 k-points, spin-polarised) to 51 s (576 k-points, spin-polarised) on 4 vCPUs (AMD EPYC), summing to 2.5 min.", "r²SCAN single point, 7 runs (20 atoms, spin-polarised): from 15 s to 52 s (both of those: 128 k-points, light settings) on 16 vCPUs (AMD EPYC), summing to 4.1 min.", "r²SCAN relaxation, 2 runs (10 atoms): 16 s (576 k-points, 4 steps) and 26 s (256 k-points, spin-polarised, 5 steps) on 16 vCPUs (AMD EPYC).", "r²SCAN single point with band energies (10 atoms, 576 k-points, bands at 148 k-points, spin-polarised): 25 s on 16 vCPUs (AMD EPYC).", "Together these used 94 vCPU-minutes."]}}